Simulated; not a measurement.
{"reaction": "BMe2(OMe) → BMe2 + OMe", "what": "Loss of OMe from methoxydimethylborane as a radical, in the gas", "ligands": {"Me": "methyl", "OMe": "methoxo"}, "about": "Each species is calculated as one uncharged molecule in vacuum, in its lowest form found, whatever its form in a real solid, liquid or vapour. Molecules are chosen to fill series, and some have never been made.", "series": ["Loss of OMe from MMe2(OMe) as a radical, in the gas", "Loss of X from BMe2X as a radical, in the gas", "Loss of OMe from B(OMe)Z2 as a radical, in the gas", "Loss of OMe from B(OMe)ₙMe₃₋ₙ as a radical, in the gas"], "method": {"program": "The DFT code, in Gaussian basis sets, with all electrons and scalar relativity (X2C).", "structures": "Shapes, conformers and spins were searched with the learned potential OrbMol-v2. The lowest few of each spin were then relaxed in PBE0-D3(BJ), which also gave the harmonic vibrations. That used x2c-TZVPPall on C and H, and the energies' basis on other atoms.", "energies": "Single points on those structures, each with a search for lower electronic states, in x2c-TZVPPall (quadruple zeta from K on) with added diffuse functions, and with no counterpoise correction. Open shells are unrestricted, and so is a singlet where that lowers it. Each species has the spin that is lowest in ωB97M-V, which is the main method. ωB97M(2) is a double hybrid.", "CCSD(T)": "On restricted Hartree–Fock orbitals, in x2c-TZVPPall, plus MP2's change on going to x2c-QZVPPall with added diffuse functions. Hf to Hg instead have cc-pwCVTZ-PP and cc-pwCVQZ-PP, with core potentials. The valence is correlated, with any shells just under it, and the rest is frozen. It isn't extrapolated to a complete basis.", "thermal_terms": "An ideal gas at 1 bar, of rigid rotors with PBE0-D3(BJ)'s unscaled harmonic vibrations. The entropy of modes under about 100 cm⁻¹ is damped by Grimme's formula. Only one conformer counts, so entropies and free energies of floppy molecules are rough. All the methods share these terms, and the spin–orbit shift.", "charges_and_bond_orders": "Intrinsic charges and spin populations come from the DFT code's own form of intrinsic atomic orbitals, and bond orders are Wiberg–Mayer indices in similar orbitals.", "spin_orbit_coupling": "Only degenerate radicals' first-order lowering is counted, from their PBE0 orbitals, or for a free atom from the DFT code's built-in PBE atom."}, "check_against_measurements": "This reaction counts as unchecked, as the check had too few cases like it. On 36 measured main-group bond enthalpies (nearly all to H, halogens or alkyls, and none of them to Ga or In), ωB97M-V is off by a mean of 10 kJ/mol (3.1%), and passes the marks that were set beforehand.", "check_of_the_search": "Of 139 random reactions that were searched again, with 2.5 times the effort and other random starts, 0 of 263 species and 2 of 32 saddles came out over 4 kJ/mol lower. The largest fall in a barrier was 41 kJ/mol (13%). The reaction enthalpies moved by a mean of 0.1 kJ/mol (0.04%). That leaves out 1 whose repeat hadn't ended.", "products_less_reactants": {"enthalpy_at_298_K_kJ_per_mol": {"ωB97M-V": 570.2, "PBE0-D3(BJ)": 543.8, "r²SCAN-D4": 532.3, "ωB97M(2)": 574.2, "CCSD(T)": 574.5}, "agreement": "The 5 values agree on its sign. They span 42 kJ/mol, or 7% of ωB97M-V's.", "its_parts_kJ_per_mol": {"ωB97M-V electronic energy": 593.1, "spin–orbit shift": -0.8, "PBE0-D3(BJ) zero-point energy": -26.6, "heating to 298 K": 4.5}, "PBE0-D3(BJ)_entropy_at_298_K_J_per_mol_K": 178, "ωB97M-V_Gibbs_energy_at_1_bar_kJ_per_mol": {"298 K": 517, "500 K": 480, "700 K": 443}, "D3(BJ)_dispersion's_part_of_PBE0's_value_kJ_per_mol": 6.7}, "the_broken_bond_in_PBE0-D3(BJ)": {"ligand": "OMe", "distances_Å": {"B–O": 1.361}, "bond_order": 1.2, "relaxed_force_constant_N_per_m": 617, "ligand's_intrinsic_charge_e": -0.18, "ligand's_Bader_charge_e": -0.79, "electronic_energy_to_part_the_unrelaxed_fragments_kJ_per_mol": 577, "their_relaxation_afterwards_kJ_per_mol": {"the rest": -5, "the ligand": -6}}, "ceilings_on_the_rate": {"method": "A rough ceiling, as no path was searched: the equilibrium constant, times the rate at which the two products would rejoin if every collision of hard spheres 5 Å across did so, and at most kT/h. A barrier to rejoining, a change of spin or the need to line up makes the real rate lower, perhaps by powers of ten. It's the forward rate alone, in the high-pressure limit, so a small molecule at a reactor's pressure can be far slower, and a surface far faster. The rates aren't checked against measurements, and an error of 10 kJ/mol changes one 8-fold at 300 °C. The methods share their entropies, whose error can be tenfold too, and isn't in the spread.", "200 °C": {"log10_of_the_rate_per_s": {"ωB97M-V": -43.6, "PBE0-D3(BJ)": -40.7, "r²SCAN-D4": -39.4, "ωB97M(2)": -44.0, "CCSD(T)": -44.1}, "spread_across_methods_in_powers_of_ten": 4.7, "in_ωB97M-V": {"set_by": "the products' parting", "ΔH_kJ_per_mol": 570, "log10_of_the_prefactor_of_exp(−ΔH/RT)_per_s": 19.4}}, "300 °C": {"log10_of_the_rate_per_s": {"ωB97M-V": -32.6, "PBE0-D3(BJ)": -30.2, "r²SCAN-D4": -29.1, "ωB97M(2)": -33.0, "CCSD(T)": -33.0}, "spread_across_methods_in_powers_of_ten": 3.8, "in_ωB97M-V": {"set_by": "the products' parting", "ΔH_kJ_per_mol": 570, "log10_of_the_prefactor_of_exp(−ΔH/RT)_per_s": 19.4}}, "400 °C": {"log10_of_the_rate_per_s": {"ωB97M-V": -24.9, "PBE0-D3(BJ)": -22.8, "r²SCAN-D4": -21.9, "ωB97M(2)": -25.2, "CCSD(T)": -25.2}, "spread_across_methods_in_powers_of_ten": 3.3, "in_ωB97M-V": {"set_by": "the products' parting", "ΔH_kJ_per_mol": 570, "log10_of_the_prefactor_of_exp(−ΔH/RT)_per_s": 19.3}}}, "species": [{"species": "BMe2(OMe)", "name": "methoxydimethylborane", "formula": "C3H9BO", "spin": "singlet", "starts_relaxed": {"by the learned potential": 24, "by DFT, until clearly higher": 1}, "in_PBE0-D3(BJ)": {"bonds_to_the_centre": [{"ligand": "Me", "count": 2, "distances_Å": {"B–C": 1.568}, "bond_order": 1.01, "relaxed_force_constant_N_per_m": 376, "ligand's_intrinsic_charge_e": -0.15}, {"ligand": "OMe", "count": 1, "distances_Å": {"B–O": 1.361}, "bond_order": 1.2, "relaxed_force_constant_N_per_m": 617, "ligand's_intrinsic_charge_e": -0.18}], "angles_degrees": {"C–B–C": [123], "C–B–O": [116, 121]}, "centre's_charge_e": {"intrinsic": 0.49, "Bader": 2.12}, "dipole_moment_D": 1.32, "highest_filled_level_eV": -8.1, "orbital_gap_eV": 7.89, "zero_point_energy_kJ_per_mol": 315.4, "entropy_at_298_K_J_per_mol_K": 347, "strongest_harmonic_infrared_bands_[cm⁻¹,km/mol]": [[1164, 56], [1341, 157], [1377, 326], [1503, 80], [3136, 69]], "atoms_Å": "B 0.000 0.000 0.000; C 0.971 -0.679 1.028; H 1.797 -0.005 1.275; H 0.452 -0.862 1.974; H 1.385 -1.622 0.671; C -0.702 1.382 0.281; H -0.399 2.131 -0.460; H -0.472 1.782 1.268; H -1.791 1.305 0.194; C -1.062 -0.172 -2.174; O -0.210 -0.669 -1.166; H -1.023 -0.864 -3.015; H -2.095 -0.103 -1.823; H -0.743 0.816 -2.516"}}, {"species": "BMe2", "name": "dimethylboron", "formula": "C2H6B", "spin": "doublet", "⟨S²⟩_in_ωB97M-V": 0.751, "starts_relaxed": {"by the learned potential": 16, "by DFT, until clearly higher": 1}, "in_PBE0-D3(BJ)": {"bonds_to_the_centre": [{"ligand": "Me", "count": 2, "distances_Å": {"B–C": 1.544}, "bond_order": 1.09, "relaxed_force_constant_N_per_m": 382, "ligand's_intrinsic_charge_e": -0.12}], "angles_degrees": {"C–B–C": [129]}, "centre's_charge_e": {"intrinsic": 0.25, "Bader": 1.37}, "centre's_intrinsic_spin_population": 0.91, "dipole_moment_D": 1.06, "highest_filled_level_eV": -4.94, "orbital_gap_eV": 4.09, "zero_point_energy_kJ_per_mol": 193.3, "entropy_at_298_K_J_per_mol_K": 291, "strongest_harmonic_infrared_bands_[cm⁻¹,km/mol]": [[1009, 20], [1174, 29], [1328, 125], [1450, 16], [3056, 39]], "atoms_Å": "B 0.000 0.000 0.000; C -0.591 -1.391 -0.316; H -1.678 -1.278 -0.183; H -0.285 -2.186 0.365; H -0.435 -1.714 -1.353; C 0.295 1.178 -0.953; H -0.325 1.179 -1.859; H 1.333 1.023 -1.287; H 0.269 2.165 -0.491"}}, {"species": "OMe", "name": "methoxyl radical", "formula": "CH3O", "smiles": "C[O]", "spin": "doublet", "⟨S²⟩_in_ωB97M-V": 0.754}], "run_times": ["search over shapes, conformers and spins, with the learned potential OrbMol-v2, 3 runs (5 to 14 atoms): 16 to 51 s each on 4 vCPUs (AMD EPYC).", "PBE0-D3(BJ) relaxations and vibrations, in the DFT code, 3 runs (5 to 14 atoms): 26 to 72 s each on 4 vCPUs (AMD EPYC).", "single points in four functionals, with PBE0's charges and bond orders, in the DFT code, 3 runs (5 to 14 atoms): 17 to 70 s each on 4 vCPUs (AMD EPYC).", "CCSD(T) in a triple-zeta basis, and MP2 in a quadruple-zeta one, in the DFT code (14 atoms): 49 s on 16 vCPUs (AMD EPYC).", "CCSD(T) in a triple-zeta basis, and MP2 in a quadruple-zeta one, in the DFT code (9 atoms): 32 s on 8 vCPUs (AMD EPYC).", "CCSD(T) in a triple-zeta basis, and MP2 in a quadruple-zeta one, in the DFT code (5 atoms): 16 s on 4 vCPUs (AMD EPYC).", "PBE0-D3(BJ) single points of the two unrelaxed fragments, in the DFT code (9 atoms): 9 s on 4 vCPUs (AMD EPYC)."]}